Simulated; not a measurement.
{"formula": "Li4Ni5Co3O16", "space_group": "Cm", "property": "electric field gradients and quadrupole couplings", "method": {"name": "r²SCAN+U (U = 2.4 eV on Ni and 2.3 eV on Co)", "program": "our DFT code", "known_error": "In our tests on 74 crystals, none a known magnet or with a U, 83 quadrupole couplings lay typically 10% from the measured ones, but small ones can be far off, and in four salts with nearly degenerate d orbitals Fe's Mössbauer splittings were mostly 1.6 to 3 times too large."}, "notes": ["The gradients are for atoms at rest. Vzz is the tensor's principal value of largest size. A coupling is the size of eQVzz/h, for the isotope's tabulated quadrupole moment Q (Stone, IAEA, INDC(NDS)-0833, 2021). A site's number counts its element's sites in the structure's order.", "The gradient at Ni1, Ni2, Ni3 and Ni4 is less sure than the known error says. In our repeats of gradients over 0.3 × 10²¹ V/m² that passed our other checks, our DFT code's and VASP's sizes differed by over a quarter at 17 of 48 sites of Ni and 12 of 44 of Ir, against 4% of all others.", "The gradients are those of the magnetic state, whose order, uneven filling of the orbitals or slight distortion can give a site a gradient or an asymmetry that the structure's symmetry forbids. Where it makes a site's atoms differ, the largest is given. An NQR line leaves out the hyperfine field of that order, which would split it.", "The remaining notes are on the crystal's structure and ground state.", "In our tests on oxides, the gap in r²SCAN with a U missed measured ones by 0.5 eV on average, and was about as often too wide as too narrow.", "r²SCAN+U can choose the wrong magnetic order, or give one to a crystal that really has none."], "caution": "Some of these results are doubtful; see the notes after them.", "structure": {"cell": {"a": 9.681, "b": 5.592, "c": 9.359, "beta": 90.15}, "sites": [["Li", "2a", 0, 0, 0], ["Li", "2a", 0.0014, 0, 0.4997], ["Li", "2a", 0.3343, 0, 0.8953], ["Li", "2a", 0.668, 0, 0.3951], ["Ni", "2a", 0.334, 0, 0.4913], ["Ni", "2a", 0.6672, 0, 0.9922], ["Ni", "2a", 0.8312, 0, 0.7172], ["Ni", "4b", 0.4155, 0.2469, 0.2171], ["Co", "2a", 0.168, 0, 0.2159], ["Co", "4b", 0.0837, 0.2526, 0.7163], ["O", "2a", 0.1592, 0, 0.6115], ["O", "2a", 0.3357, 0, 0.1135], ["O", "2a", 0.4831, 0, 0.3335], ["O", "2a", 0.5167, 0, 0.8285], ["O", "2a", 0.6689, 0, 0.6117], ["O", "2a", 0.8417, 0, 0.1072], ["O", "2a", 0.9973, 0, 0.3128], ["O", "2a", 0.9974, 0, 0.8142], ["O", "4b", 0.0803, 0.2367, 0.1094], ["O", "4b", 0.2405, 0.275, 0.8314], ["O", "4b", 0.2574, 0.224, 0.3299], ["O", "4b", 0.4225, 0.2623, 0.609]], "relaxed_in": "r²SCAN+U (U = 2.4 eV on Ni and 2.3 eV on Co)", "starting_structure": "a calculated one from the Materials Project"}, "values": {"sites": {"Li1": {"Vzz_1e21_V_per_m2": -0.06, "asymmetry": 0.28, "isotope": "7Li", "quadrupole_coupling_size_MHz": 0.058, "highest_NQR_line_MHz": 0.029}, "Li2": {"Vzz_1e21_V_per_m2": -0.055, "asymmetry": 0.06, "isotope": "7Li", "quadrupole_coupling_size_MHz": 0.053, "highest_NQR_line_MHz": 0.026}, "Li3": {"Vzz_1e21_V_per_m2": 0.045, "asymmetry": 0.11, "isotope": "7Li", "quadrupole_coupling_size_MHz": 0.043, "highest_NQR_line_MHz": 0.022}, "Li4": {"Vzz_1e21_V_per_m2": 0.023, "asymmetry": 0.01, "isotope": "7Li", "quadrupole_coupling_size_MHz": 0.023, "highest_NQR_line_MHz": 0.011}, "Ni1": {"Vzz_1e21_V_per_m2": -0.56, "asymmetry": 0.42, "isotope": "61Ni", "quadrupole_coupling_size_MHz": 2.19, "highest_NQR_line_MHz": 1.13}, "Ni2": {"Vzz_1e21_V_per_m2": -0.39, "asymmetry": 0.98, "isotope": "61Ni", "quadrupole_coupling_size_MHz": 1.52, "highest_NQR_line_MHz": 0.874}, "Ni3": {"Vzz_1e21_V_per_m2": 3.16, "asymmetry": 0.16, "isotope": "61Ni", "quadrupole_coupling_size_MHz": 12.4, "highest_NQR_line_MHz": 6.21}, "Ni4": {"Vzz_1e21_V_per_m2": 4.48, "asymmetry": 0.21, "isotope": "61Ni", "quadrupole_coupling_size_MHz": 17.5, "highest_NQR_line_MHz": 8.84}, "Co1": {"Vzz_1e21_V_per_m2": -11.7, "asymmetry": 0.08, "Vzz_axis": "towards a neighbouring O", "isotope": "59Co", "quadrupole_coupling_size_MHz": 119, "highest_NQR_line_MHz": 25.5}, "Co2": {"Vzz_1e21_V_per_m2": -13.2, "asymmetry": 0.07, "Vzz_axis": "towards a neighbouring O", "isotope": "59Co", "quadrupole_coupling_size_MHz": 134, "highest_NQR_line_MHz": 28.8}, "O1": {"Vzz_1e21_V_per_m2": -9.36, "asymmetry": 0.17, "isotope": "17O", "quadrupole_coupling_size_MHz": 5.79, "highest_NQR_line_MHz": 1.73}, "O2": {"Vzz_1e21_V_per_m2": -4.12, "asymmetry": 0.49, "isotope": "17O", "quadrupole_coupling_size_MHz": 2.55, "highest_NQR_line_MHz": 0.733}, "O3": {"Vzz_1e21_V_per_m2": -11.8, "asymmetry": 0.19, "isotope": "17O", "quadrupole_coupling_size_MHz": 7.28, "highest_NQR_line_MHz": 2.17}, "O4": {"Vzz_1e21_V_per_m2": -8.23, "asymmetry": 0.37, "isotope": "17O", "quadrupole_coupling_size_MHz": 5.09, "highest_NQR_line_MHz": 1.49}, "O5": {"Vzz_1e21_V_per_m2": -3.67, "asymmetry": 0.88, "isotope": "17O", "quadrupole_coupling_size_MHz": 2.27, "highest_NQR_line_MHz": 0.613}, "O6": {"Vzz_1e21_V_per_m2": -15.3, "asymmetry": 0.07, "isotope": "17O", "quadrupole_coupling_size_MHz": 9.47, "highest_NQR_line_MHz": 2.84}, "O7": {"Vzz_1e21_V_per_m2": -6.52, "asymmetry": 0.38, "isotope": "17O", "quadrupole_coupling_size_MHz": 4.04, "highest_NQR_line_MHz": 1.18}, "O8": {"Vzz_1e21_V_per_m2": -6.28, "asymmetry": 0.47, "isotope": "17O", "quadrupole_coupling_size_MHz": 3.89, "highest_NQR_line_MHz": 1.12}, "O9": {"Vzz_1e21_V_per_m2": -11.9, "asymmetry": 0.22, "isotope": "17O", "quadrupole_coupling_size_MHz": 7.36, "highest_NQR_line_MHz": 2.19}, "O10": {"Vzz_1e21_V_per_m2": -9.46, "asymmetry": 0.37, "isotope": "17O", "quadrupole_coupling_size_MHz": 5.85, "highest_NQR_line_MHz": 1.71}, "O11": {"Vzz_1e21_V_per_m2": -10.5, "asymmetry": 0.37, "isotope": "17O", "quadrupole_coupling_size_MHz": 6.5, "highest_NQR_line_MHz": 1.9}, "O12": {"Vzz_1e21_V_per_m2": -11.4, "asymmetry": 0.23, "isotope": "17O", "quadrupole_coupling_size_MHz": 7.03, "highest_NQR_line_MHz": 2.09}}}, "ground_state": {"method": "r²SCAN+U", "program": "our DFT code", "energy_above_hull_meV_per_atom": 67, "magnetic_order": "ferrimagnetic", "kind_of_order_is_decided_in_this_method": false}, "notes_on_the_results": {"notes": ["By Löwdin's projections, Co1's d orbitals hold 7.10 electrons, and dxy + dx²−y² − (dxz + dyz)/2 − dz² is −0.45, with z along the axis of Vzz; Co2's d orbitals hold 7.10 electrons, and dxy + dx²−y² − (dxz + dyz)/2 − dz² is −0.48, with z along the axis of Vzz. These counts move charge from anions to cations, so they compare only between sites with like neighbours, and to about 0.03 electron. A positive imbalance makes Vzz more positive, but uneven p orbitals, which aren't counted, often outweigh it.", "Where the asymmetry is near 1, Vzz's sign and axis say little.", "The remaining notes are on the crystal's structure and ground state.", "The magnetic order is undecided, since the lowest states are too close to rank with confidence.", "The electrons with a U may settle in several states, and this is the lowest that a search found in this cell."]}, "run_times": {"this_property": ["Our DFT code, r²SCAN+U single point with electric field gradients (28 atoms, 180 k-points, spin-polarised): 2.5 min on 16 vCPUs (Intel Xeon).", "Our DFT code, r²SCAN+U single point (28 atoms, 180 k-points, spin-polarised): 3.3 min on 16 vCPUs (Intel Xeon).", "Together these used 92 vCPU-minutes."]}}